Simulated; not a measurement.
{"formula": "BiCoO(PO4)", "space_group": "P2_1/c", "property": "a calculation that gave no result", "of": {"calculation": "magnetocrystalline anisotropy", "settings": {"functional": "r2SCAN", "self-consistent": false}}, "method": {"name": "magnetocrystalline anisotropy, for the crystal as relaxed in r²SCAN+U (U = 2.3 eV on Co)", "program": "dft"}, "notes": ["The remaining notes are on the crystal's structure and ground state.", "In our tests on oxides, the gap in r²SCAN with a U missed measured ones by 0.5 eV on average, and was about as often too wide as too narrow.", "With spin–orbit coupling a gap in r²SCAN+U is usually too narrow, so it needn't be nearer the real one than the gap without.", "r²SCAN+U can choose the wrong magnetic order, or give one to a crystal that really has none."], "caution": "The crystal's structure or ground state is in some doubt; see the notes after the results.", "structure": {"cell": {"a": 5.235, "b": 11.307, "c": 7.555, "beta": 113.29}, "sites": [["Bi", "4e", 0.075, 0.0992, 0.1902], ["Co", "4e", 0.4417, 0.0838, 0.817], ["P", "4e", 0.1892, 0.6513, 0.9765], ["O", "4e", 0.1287, 0.1723, 0.6114], ["O", "4e", 0.2388, 0.0222, 0.9843], ["O", "4e", 0.2706, 0.5821, 0.1666], ["O", "4e", 0.283, 0.5811, 0.8375], ["O", "4e", 0.3184, 0.7238, 0.5105]], "relaxed_in": "r²SCAN+U (U = 2.3 eV on Co)", "starting_structure": "a measured one from the Crystallography Open Database"}, "ground_state": {"method": "r²SCAN+U", "program": "dft", "energy_above_hull_meV_per_atom": 0, "magnetic_order": "antiferromagnetic"}, "notes_on_the_results": {"notes": ["The anisotropy is not settled, since the spins' response to spin–orbit coupling comes out unstable. An unstable response may be the method's fault, or the calculated collinear order may be no minimum.", "The remaining notes are on the crystal's structure and ground state.", "The ground state's band edges weren't searched for again with spin–orbit coupling, so its gap with that may be too wide."]}, "run_times": {"this_calculation": ["r²SCAN single point with force-theorem magnetic anisotropy, stopped by an error, 3 runs (64 atoms, 12 k-points, spin-polarised): 4.6 to 8.9 min each on 16 vCPUs (AMD EPYC), summing to 19 min."]}}